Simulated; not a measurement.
{"material": "Pb(001) on PbWO₄(001) (scheelite structure)", "family": "metal films on oxides and halides", "design": {"metal": "Pb(001)", "substrate": "PbWO4(001)"}, "interface": "Pb(001) on PbWO₄(001) (scheelite structure)", "metal_structure": "fcc", "model": "A clean film on a clean face, at 0 K. It is strained to a common cell with at least six of its atoms to a layer, and never to a smaller one or a multiple of that, even where the two lattices match, so it usually meets the face at many different sites. The work of adhesion is the work to part them, or twice the metal's surface energy if that is less. The contact angle follows from it by the Young–Dupré equation.", "method": "r²SCAN+rVV10 with PAW at 450 eV, in the DFT code. The learned potential PET-MAD searched for the face's reconstruction and the film's placing, and DFT relaxed the lowest that it found, with the ceramic's lower half held and the film's outer layers rigid. There is no dipole correction. Each material's crystal and surface energy, and an insulator's band edges, were calculated once beforehand, and aren't among this design's timed runs.", "check_against_measurements": {"summary": "The work of adhesion was compared with published wetting, mostly read at second hand (Harding 1970, Ogino 1973, Li 1992, Gladkikh 2015, and others). Nearly all is of liquid drops, whose works were divided by 0.78, the median ratio of the liquids' measured tensions to the calculated surface energies. On 46 pairs, changes were 0.73 J/m² off, against 0.84 for predicting none, but changes of substrate alone were no better than predicting none, and Fe, Co and Ni on silica came out about 1 J/m² too low. So the least change is supported only for a change of metal. A single contact angle, fitted to all pairs, does better, at 0.60. Pairs that reacted in the laboratory were left out, though some are allowed here, such as Ti on MgO. The angle was not scored, and the height and the barrier are unchecked. Three pairs that were found later, on Y₂O₃ and BaTiO₃, were missed by 0.4 to 0.6 J/m², and leave those figures nearly as they are. Only 16 of the listed crystals were compared, so the rest are unchecked, as are films of Sb, Bi and compounds.", "properties": {"work of adhesion": {"bar": "missed, with an error in a change of 0.73 J/m² where at most 0.45 was allowed, and 73% of signs right where 80% were needed", "least_change_taken_as_resolved": "0.8 J/m²"}}, "failed": {"a work of adhesion's change between two substrates": "an error in a change of 0.68 J/m², against a bar of 0.45 and 0.60 for predicting no change"}}, "known_limit": "The work to part is the strained film's, while the metal's surface energy is the unstrained one. The contact angle, the cap on the work of adhesion and any interface energy therefore mix the two, and may be biased where the strain changes the film's area by over 5%, as it does in this cell. The size of that bias wasn't calculated.", "warnings": ["There is no Hubbard U, and no spin unless the metal is a magnet, so electrons that pass to the oxide's cations are poorly described.", "There is no spin–orbit coupling, which weakens the bonds of metallic bismuth, and lowers the conduction edge of a compound of lead or bismuth."], "work_of_adhesion_J_per_m2": 0.34, "work_to_part_J_per_m2": 0.34, "work_to_part_before_sides_relax_J_per_m2": 0.37, "work_to_part_by_PET_MAD_J_per_m2": 0.25, "given_back_as_sides_relax_J_per_m2": {"film": 0.01, "ceramic": 0.01}, "contact_angle_degrees": 105, "metal_surface_energy_J_per_m2": 0.47, "ceramic_surface_energy_mean_of_both_faces_J_per_m2": 0.52, "first_layer_above_highest_ceramic_atom_angstrom": 2.73, "first_layer_to_nearest_ceramic_atom": {"Pb–O": {"least_angstrom": 2.94, "mean_angstrom": 3.27, "film_atoms": 9, "film_atoms_near_the_least": 4, "near_means_within_angstrom": 0.35}, "Pb–Pb": {"least_angstrom": 3.69, "mean_angstrom": 4.19, "film_atoms": 9, "film_atoms_near_the_least": 2, "near_means_within_angstrom": 0.35}, "Pb–W": {"least_angstrom": 4.0, "mean_angstrom": 4.48, "film_atoms": 9, "film_atoms_near_the_least": 4, "near_means_within_angstrom": 0.35}}, "in_the_top_angstrom_of_a_cell_of_the_bare_face": "2 O and 1 Pb", "area_angstrom2": 118.9, "film_principal_strains": [0.0377, 0.0377], "angle_as_laid_between_film_shortest_in_plane_bond_and_face_shortest_repeat_degrees": 0.0, "k_mesh": [3, 3, 1], "electron_barrier_with_HSE06_edges_eV": 1.02, "ceramic_HSE06_gap_on_its_mesh_eV": 4.36, "barrier_range_over_the_middle_atoms_eV": 0.34, "barrier_definition": "The bulk's HSE06 conduction edge, lined up on the electrostatic potential at the slab's middle atoms, less the slab's r²SCAN+rVV10 Fermi level. The range is the span of those atoms' line-ups. That span is between single sites of a thin, relaxed slab, and isn't the mean's error. In 173 test designs the innermost atoms alone moved the mean by at most about 0.25 eV.", "bulk_HSE06_and_r2SCAN_edges_seconds_on_16_CPUs": 376, "crystals": ["PbWO₄ is indexed in I41/a, with a = 5.452 Å, c = 11.933 Å, as DFT relaxed it. It started from the Crystallography Open Database's entry 9009813, which PET-MAD relaxed first."], "structure_relaxed_by_PET_MAD": {"cell_angstrom": [[10.905, 0.0, 0.0], [0.0, 10.905, 0.0], [0.0, 0.0, 31.872]], "elements": ["O", "O", "O", "O", "O", "O", "O", "O", "Pb", "Pb", "Pb", "Pb", "W", "W", "W", "W", "O", "O", "O", "O", "O", "O", "O", "O", "O", "O", "O", "O", "O", "O", "O", "O", "Pb", "Pb", "Pb", "Pb", "W", "W", "W", "W", "O", "O", "O", "O", "O", "O", "O", "O", "O", "O", "O", "O", "O", "O", "O", "O", "Pb", "Pb", "Pb", "Pb", "W", "W", "W", "W", "O", "O", "O", "O", "O", "O", "O", "O", "O", "O", "O", "O", "O", "O", "O", "O", "Pb", "Pb", "Pb", "Pb", "W", "W", "W", "W", "O", "O", "O", "O", "O", "O", "O", "O", "Pb", "Pb", "Pb", "Pb", "Pb", "Pb", "Pb", "Pb", "Pb", "Pb", "Pb", "Pb", "Pb", "Pb", "Pb", "Pb", "Pb", "Pb", "Pb", "Pb", "Pb", "Pb", "Pb", "Pb", "Pb", "Pb", "Pb", "Pb", "Pb", "Pb", "Pb", "Pb", "Pb", "Pb", "Pb", "Pb"], "positions_angstrom": [[0.745, 4.11, 5.5], [0.745, 9.562, 5.5], [6.197, 4.11, 5.5], [6.197, 9.562, 5.5], [4.527, 1.806, 5.535], [4.527, 7.258, 5.535], [9.979, 1.806, 5.535], [9.979, 7.258, 5.535], [2.811, 0.134, 6.462], [2.811, 5.586, 6.462], [8.264, 0.134, 6.462], [8.264, 5.586, 6.462], [0.048, 2.879, 6.525], [0.048, 8.331, 6.525], [5.5, 2.879, 6.525], [5.5, 8.331, 6.525], [1.441, 1.945, 7.264], [1.441, 7.398, 7.264], [6.894, 1.945, 7.264], [6.894, 7.398, 7.264], [4.336, 3.741, 7.633], [4.336, 9.194, 7.633], [9.789, 3.741, 7.633], [9.789, 9.194, 7.633], [4.264, 0.895, 8.341], [4.264, 6.348, 8.341], [9.716, 0.895, 8.341], [9.716, 6.348, 8.341], [1.381, 4.74, 8.387], [1.381, 10.192, 8.387], [6.834, 4.74, 8.387], [6.834, 10.192, 8.387], [2.777, 2.765, 9.351], [2.777, 8.217, 9.351], [8.23, 2.765, 9.351], [8.23, 8.217, 9.351], [0.021, 10.901, 9.331], [0.021, 5.448, 9.331], [5.473, 10.901, 9.331], [5.473, 5.448, 9.331], [0.785, 1.264, 10.332], [0.785, 6.716, 10.332], [6.237, 1.264, 10.332], [6.237, 6.716, 10.332], [4.668, 4.189, 10.332], [4.668, 9.641, 10.332], [10.12, 4.189, 10.332], [10.12, 9.641, 10.332], [3.487, 1.229, 11.519], [3.48, 6.683, 11.53], [8.932, 1.228, 11.514], [8.928, 6.683, 11.53], [1.968, 4.232, 11.5], [1.963, 9.684, 11.49], [7.434, 4.224, 11.51], [7.425, 9.681, 11.493], [0.031, 2.745, 12.307], [0.03, 8.197, 12.306], [5.49, 2.738, 12.307], [5.49, 8.192, 12.308], [2.731, 10.9, 12.531], [2.73, 5.448, 12.543], [8.187, 10.9, 12.534], [8.188, 5.447, 12.55], [1.471, 0.881, 13.49], [1.469, 6.33, 13.506], [6.914, 0.875, 13.482], [6.911, 6.32, 13.498], [4.064, 4.655, 13.479], [4.061, 10.102, 13.468], [9.529, 4.664, 13.485], [9.527, 10.107, 13.463], [4.088, 1.889, 14.444], [4.093, 7.351, 14.446], [9.524, 1.872, 14.434], [9.53, 7.337, 14.462], [1.508, 3.678, 14.279], [1.513, 9.14, 14.272], [6.977, 3.681, 14.303], [6.979, 9.141, 14.284], [0.031, 0.045, 15.276], [0.038, 5.509, 15.293], [5.494, 0.051, 15.28], [5.492, 5.496, 15.282], [2.743, 2.787, 15.268], [2.757, 8.265, 15.266], [8.207, 2.782, 15.29], [8.199, 8.252, 15.292], [1.885, 1.663, 16.323], [1.898, 7.143, 16.335], [7.338, 1.658, 16.327], [7.309, 7.133, 16.334], [3.474, 3.974, 16.355], [3.492, 9.453, 16.336], [8.986, 3.955, 16.364], [8.954, 9.433, 16.354], [13.386, 7.33, 19.042], [13.426, 3.792, 19.039], [13.407, 10.999, 18.933], [9.817, 7.312, 19.066], [9.763, 3.737, 19.013], [9.793, 11.013, 19.048], [17.096, 7.366, 19.017], [17.031, 3.78, 19.076], [17.019, 10.985, 19.096], [15.216, 9.183, 21.294], [15.246, 5.564, 21.323], [15.199, 1.908, 21.262], [11.607, 9.206, 21.271], [11.594, 5.54, 21.338], [11.614, 1.899, 21.292], [7.984, 9.175, 21.257], [7.966, 5.55, 21.29], [7.958, 1.92, 21.26], [13.409, 7.376, 23.895], [13.409, 3.741, 23.895], [13.409, 11.011, 23.895], [9.774, 7.376, 23.895], [9.774, 3.741, 23.895], [9.774, 11.011, 23.895], [17.044, 7.376, 23.895], [17.044, 3.741, 23.895], [17.044, 11.011, 23.895], [15.226, 9.194, 26.372], [15.226, 5.559, 26.372], [15.226, 1.924, 26.372], [11.591, 9.194, 26.372], [11.591, 5.559, 26.372], [11.591, 1.924, 26.372], [7.956, 9.194, 26.372], [7.956, 5.559, 26.372], [7.956, 1.924, 26.372]]}, "structure_relaxed_by_DFT": {"cell_angstrom": [[10.905, 0.0, 0.0], [0.0, 10.905, 0.0], [0.0, 0.0, 31.872]], "elements": ["O", "O", "O", "O", "O", "O", "O", "O", "Pb", "Pb", "Pb", "Pb", "W", "W", "W", "W", "O", "O", "O", "O", "O", "O", "O", "O", "O", "O", "O", "O", "O", "O", "O", "O", "Pb", "Pb", "Pb", "Pb", "W", "W", "W", "W", "O", "O", "O", "O", "O", "O", "O", "O", "O", "O", "O", "O", "O", "O", "O", "O", "Pb", "Pb", "Pb", "Pb", "W", "W", "W", "W", "O", "O", "O", "O", "O", "O", "O", "O", "O", "O", "O", "O", "O", "O", "O", "O", "Pb", "Pb", "Pb", "Pb", "W", "W", "W", "W", "O", "O", "O", "O", "O", "O", "O", "O", "Pb", "Pb", "Pb", "Pb", "Pb", "Pb", "Pb", "Pb", "Pb", "Pb", "Pb", "Pb", "Pb", "Pb", "Pb", "Pb", "Pb", "Pb", "Pb", "Pb", "Pb", "Pb", "Pb", "Pb", "Pb", "Pb", "Pb", "Pb", "Pb", "Pb", "Pb", "Pb", "Pb", "Pb", "Pb", "Pb"], "positions_angstrom": [[0.745, 4.11, 5.5], [0.745, 9.562, 5.5], [6.197, 4.11, 5.5], [6.197, 9.562, 5.5], [4.527, 1.806, 5.535], [4.527, 7.258, 5.535], [9.979, 1.806, 5.535], [9.979, 7.258, 5.535], [2.811, 0.134, 6.462], [2.811, 5.586, 6.462], [8.264, 0.134, 6.462], [8.264, 5.586, 6.462], [0.048, 2.879, 6.525], [0.048, 8.331, 6.525], [5.5, 2.879, 6.525], [5.5, 8.331, 6.525], [1.441, 1.945, 7.264], [1.441, 7.398, 7.264], [6.894, 1.945, 7.264], [6.894, 7.398, 7.264], [4.336, 3.741, 7.633], [4.336, 9.194, 7.633], [9.789, 3.741, 7.633], [9.789, 9.194, 7.633], [4.264, 0.895, 8.341], [4.264, 6.348, 8.341], [9.716, 0.895, 8.341], [9.716, 6.348, 8.341], [1.381, 4.74, 8.387], [1.381, 10.192, 8.387], [6.834, 4.74, 8.387], [6.834, 10.192, 8.387], [2.777, 2.765, 9.351], [2.777, 8.217, 9.351], [8.23, 2.765, 9.351], [8.23, 8.217, 9.351], [0.021, 10.901, 9.331], [0.021, 5.448, 9.331], [5.473, 10.901, 9.331], [5.473, 5.448, 9.331], [0.785, 1.264, 10.332], [0.785, 6.716, 10.332], [6.237, 1.264, 10.332], [6.237, 6.716, 10.332], [4.668, 4.189, 10.332], [4.668, 9.641, 10.332], [10.12, 4.189, 10.332], [10.12, 9.641, 10.332], [3.492, 1.202, 11.445], [3.488, 6.66, 11.447], [8.95, 1.216, 11.438], [8.944, 6.67, 11.434], [1.952, 4.243, 11.39], [1.944, 9.7, 11.387], [7.407, 4.232, 11.4], [7.408, 9.69, 11.41], [0.037, 2.745, 12.364], [0.037, 8.204, 12.353], [5.483, 2.732, 12.36], [5.492, 8.194, 12.368], [2.724, 10.882, 12.471], [2.725, 5.431, 12.47], [8.191, 10.893, 12.466], [8.184, 5.438, 12.457], [1.501, 0.912, 13.428], [1.489, 6.353, 13.422], [6.966, 0.897, 13.437], [6.955, 6.339, 13.428], [4.069, 4.638, 13.391], [4.061, 10.081, 13.391], [9.512, 4.654, 13.399], [9.519, 10.105, 13.404], [4.112, 1.86, 14.38], [4.109, 7.32, 14.366], [9.571, 1.886, 14.414], [9.586, 7.341, 14.404], [1.565, 3.738, 14.098], [1.562, 9.195, 14.096], [6.973, 3.7, 14.15], [6.998, 9.155, 14.17], [0.036, 0.103, 15.346], [0.037, 5.552, 15.322], [5.509, 0.062, 15.348], [5.509, 5.512, 15.325], [2.762, 2.832, 15.137], [2.758, 8.286, 15.13], [8.187, 2.809, 15.182], [8.225, 8.277, 15.194], [1.827, 1.784, 16.194], [1.812, 7.209, 16.156], [7.282, 1.722, 16.221], [7.324, 7.173, 16.224], [3.51, 4.022, 16.19], [3.488, 9.454, 16.213], [8.897, 4.024, 16.23], [8.95, 9.476, 16.246], [13.408, 7.305, 19.008], [13.358, 3.822, 19.004], [13.399, 10.983, 18.962], [9.955, 7.234, 18.962], [9.96, 3.773, 18.967], [9.943, 11.106, 18.974], [16.878, 7.313, 18.955], [16.935, 3.834, 18.97], [16.908, 10.96, 19.001], [15.192, 9.182, 21.203], [15.21, 5.538, 21.266], [15.221, 1.942, 21.16], [11.579, 9.184, 21.172], [11.622, 5.555, 21.301], [11.658, 1.926, 21.229], [8.001, 9.163, 20.98], [7.965, 5.559, 21.07], [7.938, 1.935, 21.019], [13.411, 7.368, 23.684], [13.411, 3.733, 23.684], [13.411, 11.003, 23.684], [9.776, 7.368, 23.684], [9.776, 3.733, 23.684], [9.776, 11.003, 23.684], [17.046, 7.368, 23.684], [17.046, 3.733, 23.684], [17.046, 11.003, 23.684], [15.229, 9.186, 26.161], [15.229, 5.551, 26.161], [15.229, 1.916, 26.161], [11.594, 9.186, 26.161], [11.594, 5.551, 26.161], [11.594, 1.916, 26.161], [7.959, 9.186, 26.161], [7.959, 5.551, 26.161], [7.959, 1.916, 26.161]]}, "run_times": ["search of a film's placings with PET-MAD (132 atoms): 146 s on 16 vCPUs (AMD EPYC).", "r²SCAN+rVV10 relaxation of a slab, 5 runs (36 to 132 atoms): 83 to 715 s each on 16 vCPUs (AMD EPYC, Intel Xeon).", "r²SCAN+rVV10 levels of a slab (132 atoms): 134 s on 16 vCPUs (Intel Xeon)."]}